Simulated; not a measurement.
{"formula": "Ti3B2", "space_group": "P4/mbm", "property": "plasma frequency and Fermi velocity", "method": {"name": "r²SCAN", "program": "The DFT code and BoltzTraP2 26.3.1", "known_error": "In our tests on 28 metals, its plasma frequencies missed the measured ones by 13% in the median and were mostly too high, most of all in the magnets Fe and FeSn, at 1.7 and 2.6 times the measured."}, "notes": ["BoltzTraP2 interpolated the bands from 100 irreducible k-points. The sums over the Fermi surface are at 300 K, without spin–orbit coupling. The plasma frequency is Drude's, unscreened. All electrons are taken to have one mean free path λ, which isn't calculated. Correlations that make electrons heavier are left out.", "These are the figures of the magnetic order that is given, and can change much with that order.", "The remaining notes are on the crystal's structure and ground state.", "r²SCAN can give a metal moments that are too large, or that the real one lacks, and can choose the wrong order."], "values": {"plasma_frequency_eV": 2.39, "rms_fermi_velocity_1e5_m_per_s": 2.24, "resistivity_times_mean_free_path_1e-16_ohm_m2": 20.7, "lowest_plasma_frequency_eV": 2.24, "highest_plasma_frequency_eV": 2.46, "resistivity_times_mean_free_path_along_best_axis_1e-16_ohm_m2": 18.5, "resistivity_times_mean_free_path_along_worst_axis_1e-16_ohm_m2": 27.4}, "structure": {"cell": {"a": 6.048, "c": 3.235}, "sites": [["Ti", "2a", 0, 0, 0], ["Ti", "4h", 0.1791, 0.6791, 0.5], ["B", "4g", 0.3968, 0.8968, 0]], "relaxed_in": "r²SCAN", "starting_structure": "a calculated one from the Open Quantum Materials Database"}, "ground_state": {"method": "r²SCAN", "program": "dft", "energy_above_hull_meV_per_atom": 77, "magnetic_order": "antiferromagnetic"}, "notes_on_the_results": {"notes": ["The plasma frequency is 2.46 eV in the ab plane and 2.24 along c, with a root mean square of 2.39. On their own k-mesh, these sums have 0.51 states per eV and atom at the Fermi level.", "The resistivity times λ is 18.5 × 10⁻¹⁶ Ω m² in the ab plane and 27.4 along c, with a harmonic mean of 20.7."]}, "run_times": {"this_property": ["r²SCAN single point with band energies, 3 runs (20 atoms, 360 k-points, spin-polarised): from 22 s (bands at 45 k-points) to 52 s (bands at 320 k-points) on 16 vCPUs (AMD EPYC), summing to 1.8 min.", "BoltzTraP2, band interpolation and Boltzmann transport, 2 runs (20 atoms): 7 s (24 bands, 45 irreducible k-points) and 8 s (26 bands, 100 irreducible k-points) on 4 vCPUs (AMD EPYC).", "Together these used 29 vCPU-minutes."]}}